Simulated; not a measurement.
{"formula": "Mg17Al11Si", "space_group": "Cm", "property": "electric field gradients and quadrupole couplings", "method": {"name": "r²SCAN", "program": "dft", "known_error": "In our tests on 74 crystals, 83 quadrupole couplings of various elements lay typically 10% from the measured ones, and within 25% four times in five, though small ones can be far off."}, "notes": ["The gradients are for atoms at rest. Vzz is the tensor's principal value of largest size. A coupling is the size of eQVzz/h, for the isotope's tabulated quadrupole moment Q (Stone, IAEA, INDC(NDS)-0833, 2021). A site's number counts its element's sites in the structure's order."], "caution": "Some of these results are doubtful; see the notes after them.", "structure": {"cell": {"a": 10.453, "b": 14.781, "c": 9.015, "beta": 125.31}, "sites": [["Mg", "2a", 0, 0, 0], ["Mg", "2a", 0.001, 0, 0.6575], ["Mg", "2a", 0.3149, 0, 0.7123], ["Mg", "2a", 0.3436, 0, 0.3443], ["Mg", "2a", 0.6053, 0, 0.2851], ["Mg", "4b", 0.0145, 0.3016, 0.3158], ["Mg", "4b", 0.0384, 0.3556, 0.998], ["Mg", "4b", 0.1968, 0.1984, 0.6822], ["Mg", "4b", 0.3262, 0.3269, 0.9998], ["Mg", "4b", 0.3416, 0.3431, 0.3958], ["Mg", "4b", 0.4452, 0.1574, 0.6035], ["Al", "2a", 0.6371, 0, 0.8303], ["Al", "4b", 0.0883, 0.092, 0.3632], ["Al", "4b", 0.1819, 0.1832, 0.185], ["Al", "4b", 0.2259, 0.4077, 0.6355], ["Al", "4b", 0.2762, 0.0907, 0.0003], ["Al", "4b", 0.4966, 0.3169, 0.813], ["Si", "2a", 0.8172, 0, 0.1846]], "relaxed_in": "r²SCAN", "starting_structure": "a calculated one from the Materials Project"}, "values": {"sites": {"Mg1": {"Vzz_1e21_V_per_m2": 0.25, "asymmetry": 0.11, "isotope": "25Mg", "quadrupole_coupling_size_MHz": 1.22, "highest_NQR_line_MHz": 0.364}, "Mg2": {"Vzz_1e21_V_per_m2": null}, "Mg3": {"Vzz_1e21_V_per_m2": 0.45, "asymmetry": 0.74, "isotope": "25Mg", "quadrupole_coupling_size_MHz": 2.16, "highest_NQR_line_MHz": 0.597}, "Mg4": {"Vzz_1e21_V_per_m2": 0.2, "asymmetry": 0.09, "isotope": "25Mg", "quadrupole_coupling_size_MHz": 0.95, "highest_NQR_line_MHz": 0.284}, "Mg5": {"Vzz_1e21_V_per_m2": 0.3, "asymmetry": 0.69, "isotope": "25Mg", "quadrupole_coupling_size_MHz": 1.46, "highest_NQR_line_MHz": 0.405}, "Mg6": {"Vzz_1e21_V_per_m2": 0.5, "asymmetry": 0.56, "isotope": "25Mg", "quadrupole_coupling_size_MHz": 2.42, "highest_NQR_line_MHz": 0.689}, "Mg7": {"Vzz_1e21_V_per_m2": 0.61, "asymmetry": 0.61, "isotope": "25Mg", "quadrupole_coupling_size_MHz": 2.92, "highest_NQR_line_MHz": 0.823}, "Mg8": {"Vzz_1e21_V_per_m2": 0.45, "asymmetry": 0.6, "isotope": "25Mg", "quadrupole_coupling_size_MHz": 2.16, "highest_NQR_line_MHz": 0.611}, "Mg9": {"Vzz_1e21_V_per_m2": 0.25, "asymmetry": 0.79, "isotope": "25Mg", "quadrupole_coupling_size_MHz": 1.23, "highest_NQR_line_MHz": 0.335}, "Mg10": {"Vzz_1e21_V_per_m2": 0.53, "asymmetry": 0.7, "isotope": "25Mg", "quadrupole_coupling_size_MHz": 2.55, "highest_NQR_line_MHz": 0.708}, "Mg11": {"Vzz_1e21_V_per_m2": 0.48, "asymmetry": 0.78, "isotope": "25Mg", "quadrupole_coupling_size_MHz": 2.3, "highest_NQR_line_MHz": 0.631}, "Al1": {"Vzz_1e21_V_per_m2": 0.48, "asymmetry": 0.22, "Vzz_axis": "at 15° to its shortest bond (to Si)", "isotope": "27Al", "quadrupole_coupling_size_MHz": 1.7, "highest_NQR_line_MHz": 0.506}, "Al2": {"Vzz_1e21_V_per_m2": 0.63, "asymmetry": 0.65, "Vzz_axis": "towards a neighbouring Si", "isotope": "27Al", "quadrupole_coupling_size_MHz": 2.23, "highest_NQR_line_MHz": 0.626}, "Al3": {"Vzz_1e21_V_per_m2": -0.18, "asymmetry": 0.69, "Vzz_axis": "towards a neighbouring Mg", "isotope": "27Al", "quadrupole_coupling_size_MHz": 0.63, "highest_NQR_line_MHz": 0.175}, "Al4": {"Vzz_1e21_V_per_m2": 0.28, "asymmetry": 0.98, "isotope": "27Al", "quadrupole_coupling_size_MHz": 0.995, "highest_NQR_line_MHz": 0.264}, "Al5": {"Vzz_1e21_V_per_m2": -0.2, "asymmetry": 0.77, "Vzz_axis": "at 58° to its shortest bond (to Al)", "isotope": "27Al", "quadrupole_coupling_size_MHz": 0.696, "highest_NQR_line_MHz": 0.191}, "Al6": {"Vzz_1e21_V_per_m2": -0.24, "asymmetry": 0.2, "Vzz_axis": "at 54° to its shortest bond (to Al)", "isotope": "27Al", "quadrupole_coupling_size_MHz": 0.868, "highest_NQR_line_MHz": 0.258}, "Si": {"Vzz_1e21_V_per_m2": 0.43, "asymmetry": 0.69}}}, "ground_state": {"method": "r²SCAN", "program": "dft", "energy_above_hull_meV_per_atom": 28, "magnetic_order": "none"}, "notes_on_the_results": {"notes": ["In 10²¹ V/m², Vzz comes out as +0.15 (asymmetry 0.76) at Mg2. That isn't given as a value, since it changes much with the k-points.", "At Al3, a coarser mesh of k-points changes the gradient by 12%.", "At Al4, a coarser mesh of k-points changes the gradient by 9%.", "At Al5, a coarser mesh of k-points changes the gradient by 12%.", "At Al6, a coarser mesh of k-points changes the gradient by 14%.", "By Löwdin's projections, Al1's p orbital along the axis of Vzz holds 0.83 electrons, and the two across it 1.10 each on average; Al2's p orbital along the axis of Vzz holds 0.91 electrons, and the two across it 1.07 each on average; Al4's p orbital along the axis of Vzz holds 1.00 electrons, and the two across it 1.04 each on average. These counts move charge from anions to cations, so they compare only between sites with like neighbours, and to about 0.03 electron. In our tests such counts followed large changes of a gradient, but not always those of about 10%.", "At Mg1, Mg3, Mg4, Mg5, Mg6, Mg7, Mg8, Mg9, Mg10, Mg11 and Si, a coarser mesh of k-points may change the gradient by up to a quarter, or by 0.04 × 10²¹ V/m² where it is small.", "Where the asymmetry is near 1, Vzz's sign and axis say little."]}, "run_times": {"this_property": ["r²SCAN single point with electric field gradients, 2 runs (29 atoms): 23 s (96 k-points) and 30 s (192 k-points) on 16 vCPUs (AMD EPYC).", "r²SCAN single point (29 atoms, 180 k-points): 46 s on 16 vCPUs (AMD EPYC).", "Together these used 26 vCPU-minutes."]}}